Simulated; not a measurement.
{"formula": "Sr4MgGa2", "space_group": "R-3m", "property": "electric field gradients and quadrupole couplings", "method": {"name": "r²SCAN", "program": "dft", "known_error": "In our tests on 74 crystals, none a known magnet or with a U, 83 quadrupole couplings lay typically 10% from the measured ones, but small ones can be far off, and in four salts with nearly degenerate d orbitals Fe's Mössbauer splittings were mostly 1.6 to 3 times too large."}, "notes": ["The gradients are for atoms at rest. Vzz is the tensor's principal value of largest size. A coupling is the size of eQVzz/h, for the isotope's tabulated quadrupole moment Q (Stone, IAEA, INDC(NDS)-0833, 2021). A site's number counts its element's sites in the structure's order.", "The gradients are those of the magnetic state, whose order, uneven filling of the orbitals or slight distortion can give a site a gradient or an asymmetry that the structure's symmetry forbids. Where it makes a site's atoms differ, the largest is given. An NQR line leaves out the hyperfine field of that order, which would split it."], "caution": "Some of these results are doubtful; see the notes after them.", "structure": {"cell": {"a": 5.571, "c": 27.175}, "sites": [["Sr", "6c", 0, 0, 0.1282], ["Sr", "6c", 0, 0, 0.3802], ["Mg", "3a", 0, 0, 0], ["Ga", "6c", 0, 0, 0.2557]], "relaxed_in": "r²SCAN", "starting_structure": "a calculated one from the Alexandria database"}, "values": {"sites": {"Sr1": {"Vzz_1e21_V_per_m2": -3.27, "asymmetry": 0.0, "isotope": "87Sr", "quadrupole_coupling_size_MHz": 24.1, "highest_NQR_line_MHz": 4.02}, "Sr2": {"Vzz_1e21_V_per_m2": 2.26, "asymmetry": 0.0, "isotope": "87Sr", "quadrupole_coupling_size_MHz": 16.7, "highest_NQR_line_MHz": 2.78}, "Mg": {"Vzz_1e21_V_per_m2": -0.12, "asymmetry": 0.0, "isotope": "25Mg", "quadrupole_coupling_size_MHz": 0.6, "highest_NQR_line_MHz": 0.18}, "Ga": {"Vzz_1e21_V_per_m2": -0.79, "asymmetry": 0.0, "Vzz_axis": "along c (towards a neighbouring Sr)", "isotope": "69Ga", "quadrupole_coupling_size_MHz": 3.26, "highest_NQR_line_MHz": 1.63}}}, "ground_state": {"method": "r²SCAN", "program": "dft", "energy_above_hull_meV_per_atom": 79, "magnetic_order": "ferromagnetic", "kind_of_order_is_decided_in_this_method": false}, "notes_on_the_results": {"notes": ["By Löwdin's projections, Ga's p orbital along the axis of Vzz holds 0.90 electrons, and the two across it 0.87 each on average. These counts move charge from anions to cations, so they compare only between sites with like neighbours, and to about 0.03 electron. In our tests an imbalance of under 0.2 electron followed the gradient poorly.", "At Sr1, Sr2 and Mg, a coarser mesh of k-points may change the gradient by up to a quarter, or by 0.04 × 10²¹ V/m² where it is small.", "The remaining notes are on the crystal's structure and ground state.", "The magnetic order is undecided, since the lowest states are too close to rank with confidence. DFT often gives a metal weak moments that the real one lacks, so this one's may not be real."]}, "run_times": {"this_property": ["r²SCAN single point with electric field gradients, 2 runs (7 atoms, spin-polarised): 40 s (864 k-points) and 53 s (1,728 k-points) on 16 vCPUs (AMD EPYC).", "r²SCAN single point (7 atoms, 392 k-points, spin-polarised): 63 s on 4 vCPUs (AMD EPYC).", "Together these used 29 vCPU-minutes."]}}